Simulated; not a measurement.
{"formula": "Li2Cu2O(SO4)2", "space_group": "P4_2/m", "property": "Bader charges", "method": {"name": "r²SCAN+U (U = 3 eV on Cu), with Bader's analysis of the density", "program": "our DFT code", "known_error": "In our tests on over 100 crystals, our DFT code's and VASP's mean charges of an element differed by 0.01 e in the median, and by about 0.3 e at most, in perchlorates, where our DFT code's match a calculation with all the electrons."}, "notes": ["Sites are numbered by element in the order of the structure's list, and are given only where an element's atoms differ by 0.05 e or more.", "A Bader charge is not an oxidation state: in a salt it's usually smaller, and in an alloy it also counts how the atoms share the space.", "Our own script averages the atoms' charges, and gives any maximum of the density on a bond between two like atoms of a non-metal or metalloid to those atoms.", "The remaining notes are on the crystal's structure and ground state.", "In our tests on ten oxides and oxychlorides of divalent Cu, the gap in r²SCAN with a U missed measured ones by 0.4 eV on average, and was from 1.0 too narrow to 0.4 too wide.", "r²SCAN+U can choose the wrong magnetic order, or give one to a crystal that really has none."], "values": {"mean_charges_e": {"Li": 0.92, "Cu": 1.26, "S": 4.11, "O": -1.4}, "charges_of_unlike_sites_e": {"O1": -1.11, "O2": -1.47, "O3": -1.44, "O4": -1.41}, "mean_basin_volumes_Å3": {"Li": 3.1, "Cu": 10.9, "S": 3.4, "O": 15.5}}, "structure": {"cell": {"a": 8.305, "c": 5.097}, "sites": [["Li", "2c", 0, 0.5, 0], ["Li", "2e", 0, 0, 0.25], ["Cu", "4j", 0.3375, 0.437, 0], ["S", "4j", 0.2756, 0.8218, 0], ["O", "2f", 0.5, 0.5, 0.25], ["O", "4j", 0.1659, 0.9612, 0], ["O", "4j", 0.1865, 0.67, 0], ["O", "8k", 0.1675, 0.3797, 0.2623]], "relaxed_in": "r²SCAN+U (U = 3 eV on Cu)", "starting_structure": "a calculated one from the Materials Cloud three-dimensional crystals database, as copied in the data set Massive Atomic Diversity"}, "ground_state": {"method": "r²SCAN+U", "program": "our DFT code", "energy_above_hull_meV_per_atom": 2, "magnetic_order": "antiferromagnetic"}, "run_times": {"this_property": ["Our DFT code, r²SCAN+U single point with Bader charges (60 atoms, 4×4×4 k-mesh, spin-polarised): 99 s on 16 vCPUs (AMD EPYC)."]}}